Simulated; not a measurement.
{"formula": "CrAu8", "space_group": "I4/mmm", "property": "Mössbauer parameters", "of": {"nucleus": "197Au"}, "method": {"name": "r²SCAN", "program": "dft", "known_error": "Those of linear gold(I) were 11 to 38% too small, and those of square-planar gold(III) up to 1.9 mm/s off, most of all where the measured one is near zero. These runs use the DFT code's usual PAW data, as the ground state did."}, "notes": ["The hyperfine field rests on the calculated magnetic order, leaves out its orbital and dipolar parts, which can be as large, and isn't given as a value. It has hardly been tested at this nucleus, and may be several times off.", "Spin–orbit coupling is left out, which can move the gradients at and beside Au. In our tests it moved some heavy elements' by next to nothing, and Bi's in Bi₂Se₃ by over half.", "The gradients are those of the magnetic state, whose order, uneven filling of the orbitals or slight distortion can give a site a gradient or an asymmetry that the structure's symmetry forbids.", "The remaining notes are on the crystal's structure and ground state.", "r²SCAN puts the magnetic metals Cr, Fe and Co too low in energy beside many of their compounds, so one that has been made can seem unstable, most of all where that element is among its competing phases.", "r²SCAN can give a metal moments that are too large, or that the real one lacks, and can choose the wrong order."], "structure": {"cell": {"a": 8.729, "c": 4.094}, "sites": [["Cr", "2a", 0, 0, 0], ["Au", "8h", 0.3366, 0.3366, 0], ["Au", "8i", 0.3305, 0, 0]], "relaxed_in": "r²SCAN", "starting_structure": "a calculated one from the Alexandria database"}, "values": {"sites": {"Au1": {"isomer_shift_mm_per_s": null, "quadrupole_splitting_mm_per_s": -0.37, "Vzz_1e21_V_per_m2": -3.34, "asymmetry": 0.52, "Vzz_axis": "at right angles to c", "contact_hyperfine_field_T": null}, "Au2": {"isomer_shift_mm_per_s": null, "quadrupole_splitting_mm_per_s": 0.3, "Vzz_1e21_V_per_m2": 2.76, "asymmetry": 0.46, "Vzz_axis": "at right angles to c (along its bonds to Au and Cr)", "contact_hyperfine_field_T": null}}}, "ground_state": {"method": "r²SCAN", "program": "dft", "energy_above_hull_meV_per_atom": 8, "magnetic_order": "ferromagnetic"}, "notes_on_the_results": {"notes": ["The parameters are for atoms at rest. Velocities are for the γ ray of 77.3 keV. The splitting has the sign of eQVzz, for the ground level's tabulated quadrupole moment Q of +547 mb (Stone, IAEA, INDC(NDS)-0833, 2021). A site's number counts its element's sites in the structure's order.", "At Au1 the isomer shift comes out as +0.04 mm/s.", "At Au1 the calculation gives a contact hyperfine field of −41.7 T, counted as positive along the crystal's net spin moment.", "At Au2 the isomer shift comes out as −0.25 mm/s.", "At Au2 the calculation gives a contact hyperfine field of −11.8 T, counted as positive along the crystal's net spin moment.", "By Löwdin's projections in the DFT code, Au1's d orbitals hold 9.76 electrons, and dxy + dx²−y² − (dxz + dyz)/2 − dz² is 0.00, with z along the axis of Vzz; Au2's d orbitals hold 9.77 electrons, and dxy + dx²−y² − (dxz + dyz)/2 − dz² is 0.00, with z along the axis of Vzz. These counts move charge from anions to cations, so they compare only between sites with like neighbours, and to about 0.03 electron. A positive imbalance makes Vzz more positive, but uneven p orbitals, which aren't counted, often outweigh it.", "The isomer shift is against a source in Pt, from the density at the nucleus by a straight line that is fitted to the measured shifts of 12 sites. It misses those by nearly a fifth of their range, so the shift isn't given as a value."]}, "run_times": {"this_property": ["r²SCAN single point with electric field gradients (9 atoms, 2,560 k-points, spin-polarised): 1.9 min on 16 vCPUs (Intel Xeon).", "r²SCAN single point with electric field gradients on a coarser k-mesh as a check (9 atoms, 1,296 k-points, spin-polarised): 2.3 min on 4 vCPUs (Intel Xeon).", "r²SCAN single point (9 atoms, 648 k-points, spin-polarised): 25 s on 16 vCPUs (AMD EPYC).", "Together these used 46 vCPU-minutes."]}}